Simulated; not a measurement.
{"material": "amorphous SiO₂/largely crystalline HfO₂ with an oxide layer of 75% Nb and 25% Li", "family": "dipole layers between amorphous silica and largely crystalline hafnia", "design": {"dopant": "Li", "codopant": "Nb", "share": 75}, "added_cations_1e14_per_cm2": {"Li": 1.81, "Nb": 5.44}, "method": "Learned potentials made this structure. NEP89 quenched the two films, and PET-MAD relaxed them, and then, with every mass set to 25 u, melted the middle of the stack at 5000 K, held it at 3200 K for 4.5 ps, cooled it to 1400 K in 9 ps and then to 100 K, and relaxed it. r²SCAN at 500 eV (PAW, Γ point, dipole correction) then relaxed it for up to 12 steps, towards 0.12 eV/Å. Atoms tagged 0 stayed where the potentials put them, and those tagged 2 moved as one body. The undoped stacks' and crystalline oxides' values were calculated beforehand in the DFT code, with the same PAW files. A threshold shift is the vacuum step of a blank, which is the same stack with a layer of HfO₂, less this stack's.", "check_against_measurements": "This method missed its check: for six elements, differences between mean shifts were 0.32 V off, where 0.25 was allowed and predicting no change gives 0.44. That supports a large change's direction, and not its size. The other quantities are unchecked. No measured shift was compared for Li. No measured shift was compared for Nb.", "limits": "There is no silicon channel, gate metal or fixed charge, and the layer was put at the interface by hand. The potentials have no explicit long-range electrostatics. PET-MAD's energies favour large dipoles more than r²SCAN's do, so it probably exaggerates differences between layers. The slab's free faces can set its gap. The melt's height is fixed by an assumed volume for each oxide, which the added thickness mostly repeats.", "note": "This is one small glass. Its step scatters from glass to glass by 0.6 to 1.2 V, depending on the layer, so only the mean of many is a prediction. A state's shares are as the DFT code divides it among the atoms, and another division would give other shares.", "zero_of_the_shifts": "The blank only adds HfO₂ to HfO₂, which should shift nothing, yet its vacuum step lies 0.26 ± 0.05 V from that of the stack with no layer, for an unknown cause. So the zero of these shifts is unsure by about that much, and those from the blank were mostly more negative than the measured ones.", "threshold_shift_of_all_cells_V": {"mean": -0.38, "standard_error": 0.066, "cells": 128, "mean_from_the_stack_with_no_layer": -0.116}, "r2SCAN": {"vacuum_step_hafnia_less_silica_eV": -0.067, "slab_gap_eV": 2.647, "highest_filled_state_shares": {"O": 0.95, "Si": 0.0, "Hf": 0.05, "Nb": 0.0, "Li": 0.0}, "lowest_empty_state_shares": {"O": 0.3, "Si": 0.0, "Hf": 0.03, "Nb": 0.67, "Li": 0.0}, "threshold_shift_V": -0.707, "largest_force_left_eV_per_angstrom": 1.839, "dopants": {"Li": {"effective_coordination_number": 3.39, "oxygen_bond_angstrom": 1.946, "share_of_its_oxygens_on_Si": 0.0, "share_of_its_oxygens_on_Hf": 1.0}, "Nb": {"effective_coordination_number": 5.24, "oxygen_bond_angstrom": 1.966, "share_of_its_oxygens_on_Si": 0.04, "share_of_its_oxygens_on_Hf": 0.81}}, "Si_O_Si_bridges": 47, "oxygens_on_one_Si": 2, "O_O_bonds": 0}, "structure_from_the_learned_potentials": {"cell_angstrom": [10.5, 10.5, 29.0], "elements": "O O O O O O Si O O O O Si O Si O O O O O O Si Si O O O Si O O Si Si O O Si O O O Si Si O O O Si O Si O Si O O O O O Si Si Si O O Si Si O Si O Si O Si O O O Si O O O Si O O O Hf O O O Hf Hf Hf O O O Hf Hf O O O O O O O O O O O Hf O O Hf O Hf O Hf O O Hf Hf O O Hf O O Hf Hf Hf O O O O O Hf Hf Hf O O O O O O Hf O O O Hf Hf O O Hf Hf O O Nb Li Nb O Nb Nb O O O O O O O O O Li O O Nb O O Nb O O", "tags": "100011010110110101000100011010111101001101001011100110001101101100100010121122221211212212122221111112212112212121122112222121111212211211122212111111111111111111111111", "positions_angstrom": [[0.133, 5.524, 12.379], [0.661, 9.747, 8.028], [6.392, 0.08, 5.763], [7.056, 6.276, 7.653], [9.286, 1.053, 11.52], [6.665, 4.51, 9.69], [3.548, 4.322, 8.275], [1.238, 0.286, 12.38], [1.014, 5.761, 5.405], [1.794, 9.173, 10.41], [6.112, 8.033, 12.506], [2.032, 4.522, 5.704], [4.052, 6.796, 11.573], [6.554, 9.498, 9.768], [0.21, 8.219, 5.91], [8.636, 2.157, 9.317], [8.786, 9.761, 6.753], [3.657, 5.362, 9.485], [6.623, 9.384, 8.178], [3.448, 2.837, 8.922], [7.683, 5.137, 8.584], [4.688, 8.27, 11.724], [4.848, 4.446, 7.306], [6.923, 8.059, 5.828], [3.56, 4.6, 5.052], [10.318, 6.059, 9.363], [5.004, 4.293, 11.594], [0.083, 6.417, 7.817], [1.563, 10.268, 9.263], [8.781, 2.547, 7.778], [7.7, 8.614, 10.51], [2.511, 4.677, 11.796], [1.888, 9.316, 12.026], [3.478, 9.161, 12.411], [0.452, 0.403, 5.65], [0.611, 2.894, 11.855], [10.4, 6.648, 6.206], [6.131, 1.59, 6.331], [0.642, 4.744, 9.901], [8.877, 7.472, 12.525], [1.228, 3.154, 5.255], [0.95, 4.428, 11.48], [7.602, 1.926, 6.89], [0.953, 1.858, 6.216], [0.106, 7.243, 10.423], [5.069, 4.354, 5.699], [8.75, 5.808, 9.583], [5.108, 8.993, 10.322], [7.22, 2.706, 11.514], [2.431, 1.623, 6.826], [10.278, 2.245, 7.27], [0.383, 1.338, 11.452], [8.0, 1.565, 10.677], [3.51, 1.493, 8.018], [5.62, 2.829, 5.379], [5.017, 1.381, 7.484], [7.668, 8.492, 12.137], [6.592, 4.175, 11.295], [8.871, 6.285, 5.72], [3.824, 5.282, 11.092], [0.863, 1.081, 9.92], [7.275, 6.494, 6.061], [7.3, 5.092, 12.461], [10.385, 7.106, 12.032], [2.263, 4.556, 7.316], [8.531, 4.134, 7.646], [6.855, 0.513, 10.254], [10.399, 9.663, 6.583], [6.222, 5.468, 5.307], [3.064, 0.186, 8.827], [0.983, 8.122, 12.681], [7.186, 9.444, 6.642], [7.877, 0.243, 16.217], [4.075, 10.231, 23.935], [3.594, 7.015, 15.789], [9.357, 7.914, 19.787], [9.311, 2.584, 21.934], [7.571, 7.79, 23.89], [7.577, 10.233, 23.938], [5.822, 3.832, 23.518], [3.722, 0.111, 18.779], [7.574, 1.173, 22.413], [7.731, 1.361, 20.242], [1.852, 1.115, 18.046], [4.072, 2.538, 23.885], [6.924, 10.092, 14.664], [4.077, 6.418, 22.412], [9.324, 0.054, 22.124], [5.784, 0.066, 19.086], [4.071, 4.981, 23.943], [0.525, 6.721, 20.266], [2.317, 2.578, 21.933], [0.577, 4.978, 23.948], [9.319, 7.832, 21.932], [5.826, 0.055, 22.121], [5.525, 4.082, 18.872], [2.207, 9.417, 15.394], [5.612, 6.548, 18.093], [2.386, 2.842, 16.907], [7.801, 9.261, 20.032], [2.552, 6.736, 18.138], [5.826, 9.083, 23.51], [5.82, 2.581, 21.93], [3.899, 5.283, 18.644], [7.572, 4.982, 23.947], [7.672, 0.103, 18.222], [4.204, 1.425, 17.189], [0.567, 2.536, 23.888], [9.321, 3.832, 23.522], [6.031, 8.391, 19.722], [5.826, 5.302, 22.128], [2.664, 3.795, 18.597], [7.574, 6.421, 22.418], [5.465, 1.169, 14.977], [9.544, 9.344, 18.132], [2.328, 9.08, 23.51], [0.578, 6.415, 22.415], [5.593, 7.822, 16.268], [0.538, 6.926, 16.336], [2.333, 7.827, 21.926], [7.566, 2.539, 23.89], [4.081, 7.788, 23.883], [9.325, 5.305, 22.135], [2.212, 7.802, 19.861], [4.074, 1.169, 22.41], [7.27, 5.323, 18.716], [5.026, 9.269, 14.794], [0.514, 9.294, 20.228], [0.361, 1.438, 20.287], [0.582, 7.786, 23.882], [4.105, 1.505, 20.215], [2.325, 5.3, 22.125], [9.325, 9.084, 23.515], [7.319, 8.243, 15.305], [7.705, 3.829, 20.018], [0.575, 10.227, 23.941], [5.954, 2.291, 19.795], [5.734, 2.657, 16.298], [3.844, 6.359, 20.301], [2.322, 0.052, 22.122], [0.573, 1.168, 22.415], [2.323, 3.831, 23.518], [9.98, 4.036, 18.735], [5.826, 7.83, 21.926], [7.426, 5.129, 14.384], [4.15, 5.373, 15.134], [9.887, 5.247, 16.834], [9.431, 1.366, 18.324], [3.758, 0.128, 15.589], [9.319, 2.708, 19.791], [6.785, 8.683, 17.767], [7.843, 9.88, 12.932], [8.003, 4.595, 17.004], [9.166, 5.516, 15.027], [7.492, 6.744, 20.201], [3.992, 8.953, 19.911], [4.174, 9.346, 17.12], [1.861, 9.146, 18.211], [4.118, 3.928, 16.329], [8.653, 8.281, 16.704], [5.985, 6.02, 15.111], [6.773, 2.044, 17.86], [0.405, 0.1, 18.841], [9.067, 6.584, 18.145], [0.768, 4.042, 16.43], [2.127, 7.893, 16.542], [6.916, 3.438, 14.785], [2.65, 1.578, 15.213]]}, "structure_after_r2SCAN": {"cell_angstrom": [10.5, 10.5, 29.0], "elements": "O O O O O O Si O O O O Si O Si O O O O O O Si Si O O O Si O O Si Si O O Si O O O Si Si O O O Si O Si O Si O O O O O Si Si Si O O Si Si O Si O Si O Si O O O Si O O O Si O O O Hf O O O Hf Hf Hf O O O Hf Hf O O O O O O O O O O O Hf O O Hf O Hf O Hf O O Hf Hf O O Hf O O Hf Hf Hf O O O O O Hf Hf Hf O O O O O O Hf O O O Hf Hf O O Hf Hf O O Nb Li Nb O Nb Nb O O O O O O O O O Li O O Nb O O Nb O O", "tags": "100011010110110101000100011010111101001101001011100110001101101100100010121122221211212212122221111112212112212121122112222121111212211211122212111111111111111111111111", "positions_angstrom": [[0.108, 5.478, 12.359], [0.661, 9.747, 8.028], [6.392, 0.08, 5.763], [7.056, 6.276, 7.653], [9.266, 1.018, 11.499], [6.686, 4.538, 9.725], [3.548, 4.322, 8.275], [1.194, 0.228, 12.362], [1.014, 5.761, 5.405], [1.782, 9.14, 10.382], [6.095, 8.164, 12.534], [2.032, 4.522, 5.704], [4.108, 6.764, 11.583], [6.541, 9.491, 9.767], [0.21, 8.219, 5.91], [8.632, 2.134, 9.306], [8.786, 9.761, 6.753], [3.642, 5.372, 9.477], [6.623, 9.384, 8.178], [3.448, 2.837, 8.922], [7.683, 5.137, 8.584], [4.667, 8.264, 11.706], [4.848, 4.446, 7.306], [6.923, 8.059, 5.828], [3.56, 4.6, 5.052], [10.321, 6.031, 9.355], [4.972, 4.238, 11.552], [0.083, 6.417, 7.817], [1.564, 10.261, 9.26], [8.781, 2.547, 7.778], [7.694, 8.613, 10.506], [2.491, 4.682, 11.773], [1.85, 9.27, 11.997], [3.448, 9.151, 12.369], [0.452, 0.403, 5.65], [0.607, 2.859, 11.849], [10.4, 6.648, 6.206], [6.131, 1.59, 6.331], [0.618, 4.698, 9.883], [8.873, 7.444, 12.482], [1.228, 3.154, 5.255], [0.935, 4.393, 11.465], [7.602, 1.926, 6.89], [0.953, 1.858, 6.216], [0.127, 7.207, 10.411], [5.069, 4.354, 5.699], [8.752, 5.82, 9.568], [5.098, 8.953, 10.293], [7.217, 2.697, 11.496], [2.431, 1.623, 6.826], [10.278, 2.245, 7.27], [0.361, 1.306, 11.448], [7.984, 1.556, 10.667], [3.51, 1.493, 8.018], [5.62, 2.829, 5.379], [5.017, 1.381, 7.484], [7.7, 8.496, 12.127], [6.578, 4.17, 11.335], [8.871, 6.285, 5.72], [3.82, 5.262, 11.085], [0.86, 1.064, 9.92], [7.275, 6.494, 6.061], [7.202, 5.018, 12.589], [10.375, 7.055, 12.014], [2.263, 4.556, 7.316], [8.531, 4.134, 7.646], [6.828, 0.502, 10.261], [10.399, 9.663, 6.583], [6.222, 5.468, 5.307], [3.064, 0.186, 8.827], [0.986, 8.059, 12.652], [7.186, 9.444, 6.642], [6.854, 0.422, 16.128], [3.709, 10.092, 23.885], [3.334, 6.606, 15.854], [8.992, 7.782, 19.723], [8.946, 2.445, 21.883], [7.205, 7.651, 23.839], [7.211, 10.094, 23.888], [5.456, 3.692, 23.467], [3.385, -0.08, 18.679], [7.208, 1.034, 22.362], [7.367, 1.225, 20.156], [1.535, 0.983, 17.968], [3.707, 2.399, 23.834], [6.506, 9.797, 14.479], [3.712, 6.279, 22.362], [8.958, -0.085, 22.074], [5.417, -0.132, 19.016], [3.706, 4.842, 23.893], [0.153, 6.599, 20.215], [1.952, 2.438, 21.882], [0.212, 4.838, 23.897], [8.953, 7.692, 21.882], [5.46, -0.084, 22.07], [5.239, 4.085, 19.125], [1.931, 9.022, 15.181], [5.33, 6.366, 18.048], [2.215, 2.62, 16.734], [7.43, 9.123, 20.002], [2.202, 6.578, 18.175], [5.461, 8.944, 23.46], [5.454, 2.442, 21.879], [3.649, 5.208, 18.645], [7.206, 4.843, 23.897], [7.257, -0.007, 18.184], [3.96, 0.987, 16.978], [0.202, 2.396, 23.838], [8.955, 3.693, 23.472], [5.683, 8.225, 19.682], [5.46, 5.163, 22.078], [2.574, 3.61, 18.374], [7.208, 6.282, 22.367], [4.905, 0.803, 14.504], [9.14, 9.25, 18.029], [1.962, 8.941, 23.46], [0.212, 6.276, 22.365], [5.34, 7.569, 16.246], [0.29, 6.707, 16.337], [1.968, 7.688, 21.875], [7.201, 2.4, 23.84], [3.715, 7.649, 23.833], [8.96, 5.166, 22.085], [1.841, 7.693, 19.82], [3.708, 1.03, 22.36], [7.051, 5.115, 18.662], [4.716, 8.853, 14.751], [0.134, 9.18, 20.142], [-0.023, 1.315, 20.191], [0.217, 7.647, 23.832], [3.738, 1.333, 20.118], [1.96, 5.16, 22.075], [8.959, 8.945, 23.465], [7.112, 8.122, 15.318], [7.404, 3.684, 20.06], [0.21, 10.088, 23.891], [5.552, 2.214, 19.775], [5.593, 2.056, 16.018], [3.504, 6.253, 20.287], [1.956, -0.088, 22.071], [0.207, 1.028, 22.364], [1.958, 3.692, 23.468], [9.457, 3.909, 18.564], [5.461, 7.691, 21.875], [7.262, 4.839, 14.564], [4.042, 5.014, 15.07], [9.69, 5.088, 16.744], [9.039, 1.227, 18.214], [3.395, -0.199, 15.419], [8.925, 2.542, 19.715], [6.478, 8.517, 17.729], [7.857, 9.838, 12.994], [7.636, 4.623, 16.751], [9.106, 5.237, 14.913], [7.164, 6.578, 20.13], [3.638, 8.801, 19.847], [3.739, 8.968, 17.023], [1.494, 9.006, 18.142], [4.022, 3.385, 16.008], [8.322, 7.968, 16.809], [5.79, 5.808, 15.104], [6.376, 2.031, 17.911], [0.054, -0.026, 18.739], [8.765, 6.454, 18.08], [0.566, 3.846, 16.4], [1.93, 7.652, 16.501], [6.751, 3.102, 14.672], [2.221, 1.201, 15.136]]}, "run_times": ["melt and quench of 2 cells with the learned potential PET-MAD, 64 runs (168 atoms): 2,368 to 6,025 s each on 4 vCPUs (AMD EPYC, Intel Xeon).", "r²SCAN relaxation, 128 runs (168 atoms): 86 to 1,017 s each on 16 vCPUs (AMD EPYC, Intel Xeon).", "HSE06 single point, 4 runs (168 atoms): 381 to 480 s each on 16 vCPUs (AMD EPYC)."]}